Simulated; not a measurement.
{"formula": "Ru2Te3Se", "space_group": "Pm", "property": "plasma frequency and Fermi velocity", "method": {"name": "r²SCAN+rVV10", "program": "The DFT code and BoltzTraP2 26.3.1", "known_error": "In our tests on 28 metals, its plasma frequencies missed the measured ones by 13% in the median and were mostly too high, most of all in the magnets Fe and FeSn, at 1.7 and 2.6 times the measured."}, "notes": ["BoltzTraP2 interpolated the bands from 413 irreducible k-points. The sums over the Fermi surface are at 300 K, without spin–orbit coupling. The plasma frequency is Drude's, unscreened. All electrons are taken to have one mean free path λ, which isn't calculated. Correlations that make electrons heavier are left out."], "values": {"plasma_frequency_eV": 1.57, "rms_fermi_velocity_1e5_m_per_s": 2.88, "resistivity_times_mean_free_path_1e-16_ohm_m2": 77.0, "lowest_plasma_frequency_eV": 1.43, "highest_plasma_frequency_eV": 1.82, "resistivity_times_mean_free_path_along_best_axis_1e-16_ohm_m2": 55.4, "resistivity_times_mean_free_path_along_worst_axis_1e-16_ohm_m2": 118}, "structure": {"cell": {"a": 5.985, "b": 3.77, "c": 6.143, "beta": 91.72}, "sites": [["Ru", "1a", 0, 0, 0], ["Ru", "1b", 0.0022, 0.5, 0.6126], ["Te", "1a", 0.2989, 0, 0.7145], ["Te", "1a", 0.7843, 0, 0.3844], ["Te", "1b", 0.2227, 0.5, 0.2232], ["Se", "1b", 0.7375, 0.5, 0.8963]], "relaxed_in": "r²SCAN+rVV10", "starting_structure": "a calculated one from the Open Quantum Materials Database"}, "ground_state": {"method": "r²SCAN+rVV10", "program": "dft", "energy_above_hull_meV_per_atom": 141, "magnetic_order": "none"}, "notes_on_the_results": {"notes": ["The plasma frequency is 1.82 eV at 8° from a and 1.43 across that direction, with a root mean square of 1.57. On their own k-mesh, these sums have 0.26 states per eV and atom at the Fermi level.", "The resistivity times λ is 55.4 × 10⁻¹⁶ Ω m² along a, 80.5 along b and 118 normal to the ab plane, with a harmonic mean of 77.0."]}, "run_times": {"this_property": ["r²SCAN+rVV10 single point with band energies, 3 runs (6 atoms, 320 k-points): from 12 s (bands at 154 k-points) to 14 s (bands at 320 k-points) on 16 vCPUs (AMD EPYC), summing to 39 s.", "BoltzTraP2, band interpolation and Boltzmann transport, 2 runs (6 atoms, 3 bands): 3 s (154 irreducible k-points) and 3 s (413 irreducible k-points) on 4 vCPUs (AMD EPYC).", "Together these used 11 vCPU-minutes."]}}